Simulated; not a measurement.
{"property": "charge levels of a point defect", "host": "zinc-blende GaP", "formula": "GaP", "space_group": "F-43m", "defect": "In on a site of Ga", "symbol": "In_Ga", "method": "The defects' values and the gaps are calculated by DFT, and not measured. The main ones are the hybrid HSE06's, with r²SCAN's beside them where those were obtained. The program is the DFT code, a plane-wave PAW code, at 420 eV, with one mean-value k-point in each supercell. In every functional the cell is held at r²SCAN's lattice, and the host's sites and the distances between them are r²SCAN's. At each charge r²SCAN relaxed many starts in the small cell (sites, bonds made or broken, spins and random moves), and the best of those in the main cell. HSE06 then relaxed the best few at the charges that might be stable, with further starts where a carrier might settle on one atom. In the main cell the lowest states' energies add r²SCAN's change from that k-point to a 2×2×2 mesh. Charged cells have Kumagai and Oba's correction (Phys. Rev. B 89, 195205), by our own code, with the static permittivity. Band edges are the perfect crystal's in the same functional, a hybrid's from a coarse mesh plus r²SCAN's change to a fine one, and they aren't shifted to the measured gap. As a check of the size, r²SCAN's lowest structures were relaxed again in the large cell. There is no spin–orbit coupling, dispersion term or vibrational energy. Each run's spin is collinear and fixed. Open shells with no net spin were tried only on dangling bonds in a covalent crystal, or where some moments had turned over by themselves. Holes on separate anions were mostly tried only with parallel spins, so their net spin is undecided.", "known_error": "Against 60 measured levels of pairs, most of them in Si and none a deep one in an oxide, this method's HSE06 missed by 0.09 eV on average and by at most 0.42, so close levels or spins may be in the wrong order, and 14 of the 60 came out metastable or at or beyond a band's edge. Against 18 measured binding energies HSE06 missed by 0.21 eV on average and by at most 0.74, nearly always binding too strongly. Other functionals' values weren't checked against measurements. Levels in wide-gap oxides and nitrides are probably less sure, since they move with the share of exact exchange. The large cell moved about 95% of r²SCAN's levels and bindings by 0.09 eV or less, though it tends to move a layered host's further. Searching 61 defects again, with three times the random moves, found a lower state in HSE06 for 5 of them, by 0.2 to 0.5 eV, and at 7 of 183 stable charges.", "definitions": "Each charge has the lowest sites, shape and spin that were found for it, so a level may join states on unlike sites. Levels are thermodynamic. Stable charges, structures and unlabelled values are HSE06's. A level at or just beyond an edge is of a localised state, and may lie inside the real gap, above all where HSE06's is too narrow. Another functional's values are for the same charges, from its own valence band, and may lie outside its own gap. They're left out where no such state was obtained in it, or its lowest isn't counted. A state isn't counted if a carrier has over 30% of its weight spread on the far half of the atoms, so shallow, hydrogen-like levels are missing, and such a donor or acceptor shows as charged across the gap. Nor is one in which the host breaks down at an extreme charge, by joining its anions with more holes than the parts bring or by further atoms leaving their sites, though most that have a milder charge's shape do count, as do most pairs with v_O at +2. Such states weren't searched in full. A state's energy is its cell's less the perfect cell's, with its electrons exchanged at the valence band's top and no reservoir for its atoms. Its nearest atoms are in Å from its middle. An atom's moment is the spin in its share of the cell, which can be a neighbour's dangling bond's. A small v is a vacancy.", "notes_with_values_in_HSE06_unless_they_name_another_method": [], "band_gap_eV": {"HSE06": 2.24, "r2SCAN": 1.84}, "stable_charges_in_HSE06": [0], "charge_transition_levels": [], "states": [{"method": "HSE06, with r²SCAN's change to the finer mesh in its energy", "charge": 0, "stable_for_fermi_levels_eV": [0.0, 2.24], "net_spin_μB": 0, "structure": "One In lies on a 4-fold site of Ga, with 4 P at 2.50 Å.", "energy_eV": {"HSE06": -1817.668}, "of_which_Kumagai_Oba_correction_eV": 0, "nearest_atoms": ["In 0.00 0.00 0.00", "P 1.44 -1.44 -1.44", "P -1.44 -1.44 1.44", "P -1.44 1.44 -1.44", "P 1.44 1.44 1.44"]}], "search": {"charges_tried": [-2, -1, 0, 1, 2], "r2SCAN_relaxations_in_the_small_cell": 135, "r2SCAN_relaxations_in_the_main_cell": 5, "HSE06_relaxations": 1}, "host_crystal": {"lattice": "relaxed in r²SCAN", "primitive_cell_Å": ["2.7255 -2.7255 0.0000", "-2.7255 0.0000 -2.7255", "2.7255 2.7255 0.0000"], "atoms_Å": ["Ga 0.0000 0.0000 0.0000", "P 1.3628 -1.3628 -1.3627"], "static_permittivity_in_r2SCAN_xx_yy_zz": [11.4, 11.4, 11.4], "supercells": {"small": {"atoms": 64, "nearest_image_Å": 10.9}, "main": {"atoms": 216, "nearest_image_Å": 16.4, "matrix": [[-3, -6, -3], [-3, 0, 3], [-3, 0, -3]], "k_point": [0.23, -0.23, -0.25]}, "large": {"atoms": 512, "nearest_image_Å": 21.8}}}, "run_times": ["search of many r²SCAN relaxations, four at a time, in the small cell, 5 runs (64 atoms): 268 to 841 s each on 16 vCPUs (AMD EPYC).", "r²SCAN relaxation, in the main cell, 6 runs: 4 to 7 s each on one H100.", "HSE06 band edges, in the primitive cell (2 atoms): 6 s on 32 vCPUs (AMD EPYC).", "r²SCAN band edges, in the primitive cell, 2 runs (2 atoms): 5 to 24 s each on 32 vCPUs (AMD EPYC).", "HSE06 relaxation, in the main cell, 2 runs: 10 to 12 s each on one H100.", "r²SCAN single point, in the main cell on 2×2×2 k-points, 3 runs: 7 s each on one H100.", "r²SCAN single point, in the main cell: 4 s on one H100.", "r²SCAN relaxation, in the large cell, 2 runs: 11 to 12 s each on one H100."]}